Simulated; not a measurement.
{"formula": "LaFe4Cm3O12", "space_group": "Pm", "property": "Bader charges", "method": {"name": "r²SCAN+U (U = 2.5 eV on Fe), with Bader's analysis of the density", "program": "our DFT code", "known_error": "In our tests on over 100 crystals, our DFT code's and VASP's mean charges of an element differed by 0.01 e in the median, and by about 0.3 e at most, in perchlorates, where our DFT code's match a calculation with all the electrons."}, "notes": ["A Bader charge is not an oxidation state: in a salt it's usually smaller, and in an alloy it also counts how the atoms share the space.", "Our own script averages the atoms' charges, and gives any maximum of the density on a bond between two like atoms of a non-metal or metalloid to those atoms.", "The values leave out spin–orbit coupling.", "The remaining notes are on the crystal's structure and ground state.", "Nearly all the compounds of Cm from which the hull is built are copies of like elements' compounds, so a missing competing phase is likelier than usual.", "In our tests on oxides, the gap in r²SCAN with a U missed measured ones by 0.5 eV on average, and was about as often too wide as too narrow.", "With spin–orbit coupling a gap in r²SCAN+U is usually too narrow, so it needn't be nearer the real one than the gap without.", "r²SCAN+U can choose the wrong magnetic order, or give one to a crystal that really has none."], "structure": {"cell": {"a": 5.457, "b": 7.793, "c": 5.619, "beta": 90.14}, "sites": [["La", "1a", 0.0027, 0, 0.0074], ["Fe", "2c", 0.0107, 0.2515, 0.5532], ["Fe", "2c", 0.5135, 0.2521, 0.0508], ["Cm", "1a", 0.5258, 0, 0.4982], ["Cm", "1b", 0.0267, 0.5, 0.1078], ["Cm", "1b", 0.4987, 0.5, 0.6043], ["O", "1a", 0.1057, 0, 0.5708], ["O", "1a", 0.4338, 0, 0.0783], ["O", "1b", 0.6075, 0.5, 0.0213], ["O", "1b", 0.9181, 0.5, 0.5254], ["O", "2c", 0.2162, 0.3004, 0.8465], ["O", "2c", 0.3043, 0.3003, 0.3438], ["O", "2c", 0.7131, 0.2027, 0.7532], ["O", "2c", 0.8035, 0.2063, 0.2606]], "relaxed_in": "r²SCAN+U (U = 2.5 eV on Fe)", "starting_structure": "a guess, made by putting other elements into another crystal's structure, with its cell estimated from like compounds, by learned potentials and a fit to DFT's volumes"}, "values": {"mean_charges_e": {"La": 2.15, "Fe": 1.89, "Cm": 2.13, "O": -1.34}, "mean_basin_volumes_Å3": {"La": 17.2, "Fe": 7.3, "Cm": 16.4, "O": 11.9}}, "ground_state": {"method": "r²SCAN+U", "program": "our DFT code", "energy_above_hull_meV_per_atom": 3, "magnetic_order": "ferrimagnetic"}, "run_times": {"this_property": ["Our DFT code, r²SCAN+U single point with Bader charges (20 atoms, 168 k-points, spin-polarised): 3.7 min on 16 vCPUs (Intel Xeon)."]}}